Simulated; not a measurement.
{"formula": "Mg2Si", "space_group": "Fm-3m", "property": "a first look at the phonon spectrum and its stability", "method": {"name": "harmonic phonons in a learned potential, starting from the crystal as relaxed in r²SCAN", "program": "the learned potential PET-OMAD", "settings": {"potential": "PET-OMAD"}, "run_in": "PET-OMAD", "by_quantity": ["standard entropy: PET-OMAD, harmonic, on a structure that the potential relaxed and DFT didn't, at 298 K", "heat capacity: PET-OMAD, harmonic, at constant volume, on a structure that the potential relaxed and DFT didn't, at 298 K", "highest phonon at Γ without LO–TO splitting: PET-OMAD, harmonic, on a structure that the potential relaxed and DFT didn't"], "in_general": "The potential, and not DFT, relaxes the crystal. Force constants come from moving each atom in a supercell. A potential has no electric fields or spins, so the LO–TO splitting is missing. In PET-MAD, 14 of 217 non-magnetic crystals known at room temperature have imaginary modes, and nine in ten of the stable ones' entropies lie within 8% of measured ones (CRC Handbook; Robie and Hemingway, 1995). The potential gives the forces, and no DFT is run. Our own scripts relax the crystal, and find the force constants and frequencies at the calculated wavevectors. phonopy interpolates, and the scripts sum over its modes."}, "notes": ["Dispersion: every mode's frequency in cm⁻¹ along three lines from Γ, in the reciprocal axes of the conventional cell, up to the wave that doubles the primitive cell. A point with * is interpolated."], "values": {"has_no_imaginary_phonon_by_a_learned_potential": true, "lowest_optical_phonon_at_Γ_(negative_if_imaginary)_by_a_learned_potential_in_cm⁻¹": 256, "highest_phonon_at_Γ_without_the_LO_shift_by_a_learned_potential_in_cm⁻¹": 279, "lowest_phonon_among_the_waves_that_double_the_cell_(negative_if_imaginary)_by_a_learned_potential_in_cm⁻¹": 117, "most_imaginary_phonon_(negative_or_0_if_there_is_none)_by_a_learned_potential_in_cm⁻¹": 0, "top_of_the_phonon_spectrum_by_a_learned_potential_in_cm⁻¹": 339, "mean_phonon_frequency_by_a_learned_potential_in_cm⁻¹": 222, "ratio_of_the_lowest_phonon_gap's_upper_edge_to_its_lower_(1_if_there_is_no_gap)_by_a_learned_potential": 1, "zero-point_energy_by_a_learned_potential_in_meV_per_atom": 41.4, "vibrational_entropy_at_298_K_by_a_learned_potential_in_J/(K·mol_of_atoms)": 25.9, "harmonic_heat_capacity_at_298_K_by_a_learned_potential_in_J/(K·mol_of_atoms)": 22.5}, "structure": {"cell": {"a": 6.338}, "sites": [["Mg", "8c", 0.25, 0.25, 0.25], ["Si", "4a", 0, 0, 0]], "relaxed_in": "r²SCAN", "starting_structure": "a measured one from the Crystallography Open Database"}, "notes_on_the_results": {"notes": ["Harmonic phonons in the learned potential PET-OMAD, which learned PBEsol, from moving each atom in a supercell at least 17 Å across. The potential itself relaxed the crystal, to 21.06 Å³ per atom, and every value here is for that structure, which DFT didn't relax. The potential has no electric fields, so a polar insulator's LO–TO splitting is missing, and the top of its spectrum may be too low.", "Stability: no mode is imaginary at the wavevectors that were calculated, and the interpolation finds none between them, though it can miss a weak instability to a uniform strain.", "At Γ the optical modes are at 256 (×3) and 279 (×3) cm⁻¹. The whole spectrum's top is 339 cm⁻¹.", "On the zone's boundary, where a wave doubles the cell, the lowest mode at each point is 117 cm⁻¹ at L and 154 cm⁻¹ at X. The softest has 57% of its kinetic energy on Mg and 43% on Si, and moves the atoms mostly across the wavevector. Si moves furthest.", "The spectrum has no gap wider than 6 cm⁻¹.", "The mean frequency is 222 cm⁻¹. By element it is 212 for Mg and 243 for Si. At 298 K the root-mean-square displacement along one axis is 0.102 Å for Mg and 0.089 Å for Si.", "The zero-point energy is 41.4 meV per atom, and the vibrational free energy, with it, is 5 meV per atom at 298 K, −104 at 600 K and −308 at 1000 K. At 298 K the entropy is 25.9 and the heat capacity at constant volume 22.5 J/(K·mol of atoms), which is 90% of 3R. These leave out anharmonicity, thermal expansion and any part of the electrons or spins.", "Along (ζ, 0, 0), ζ = 0: 0 (×3), 256 (×3), 279 (×3); ζ = 1/4*: 55 (×2), 96, 243 (×2), 245, 287 (×2), 305; ζ = 1/2: 98 (×2), 180, 213, 226 (×2), 292 (×2), 336; ζ = 3/4*: 131 (×2), 173, 202 (×2), 245, 298 (×2), 333; ζ = 1: 154, 161 (×2), 172 (×2), 277, 303 (×2), 318.", "Along (ζ, ζ, 0), ζ = 0: as above; ζ = 1/4*: 77, 80, 128, 232, 239, 243, 283, 290, 321; ζ = 1/2: 126, 137, 198, 206, 216, 230, 287, 290, 325; ζ = 3/4*: 145, 164, 169, 177, 200, 283, 283, 300, 312; ζ = 1: 154, 161 (×2), 172 (×2), 277, 303 (×2), 318.", "Along (ζ, ζ, ζ), ζ = 0: as above; ζ = 1/8*: 49 (×2), 83, 245, 248 (×2), 282 (×2), 304; ζ = 1/4: 86 (×2), 159, 229, 237 (×2), 284 (×2), 331; ζ = 3/8*: 108 (×2), 211, 225, 226 (×2), 286 (×2), 321; ζ = 1/2: 117 (×2), 203, 220 (×2), 274, 288, 288 (×2)."]}, "run_times": {"this_calculation": ["The learned potential PET-OMAD, relaxation, and finite-displacement phonons in a supercell (192 atoms, 18 displacements): 20 s on 4 vCPUs (AMD EPYC).", "phonopy, phonon spectrum and thermal properties from given force constants (3 atoms): 2 s on 4 vCPUs (AMD EPYC).", "phonopy, phonon dispersion from given force constants (3 atoms): 2 s on 4 vCPUs (AMD EPYC).", "Together these used 96 vCPU-seconds."]}}